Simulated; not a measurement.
{"material": "amorphous SiO₂/largely crystalline HfO₂ with an oxide layer of 50% Na and 50% Zr", "family": "dipole layers between amorphous silica and largely crystalline hafnia", "design": {"dopant": "Zr", "codopant": "Na", "share": 50}, "added_cations_1e14_per_cm2": {"Na": 3.63, "Zr": 3.63}, "method": "Learned potentials made this structure. NEP89 quenched the two films, and PET-MAD relaxed them, and then, with every mass set to 25 u, melted the middle of the stack at 5000 K, held it at 3200 K for 4.5 ps, cooled it to 1400 K in 9 ps and then to 100 K, and relaxed it. r²SCAN at 500 eV (PAW, Γ point, dipole correction) then relaxed it for up to 12 steps, towards 0.12 eV/Å. Atoms tagged 0 stayed where the potentials put them, and those tagged 2 moved as one body. The undoped stacks' and crystalline oxides' values were calculated beforehand in the DFT code, with the same PAW files. A threshold shift is the vacuum step of a blank, which is the same stack with a layer of HfO₂, less this stack's.", "check_against_measurements": "This method missed its check: for six elements, differences between mean shifts were 0.32 V off, where 0.25 was allowed and predicting no change gives 0.44. That supports a large change's direction, and not its size. The other quantities are unchecked. No measured shift was compared for Na. No measured shift was compared for Zr.", "limits": "There is no silicon channel, gate metal or fixed charge, and the layer was put at the interface by hand. The potentials have no explicit long-range electrostatics. PET-MAD's energies favour large dipoles more than r²SCAN's do, so it probably exaggerates differences between layers. The slab's free faces can set its gap. The melt's height is fixed by an assumed volume for each oxide, which the added thickness mostly repeats.", "note": "This is one small glass. Its step scatters from glass to glass by 0.6 to 1.2 V, depending on the layer, so only the mean of many is a prediction. A state's shares are as the DFT code divides it among the atoms, and another division would give other shares.", "zero_of_the_shifts": "The blank only adds HfO₂ to HfO₂, which should shift nothing, yet its vacuum step lies 0.26 ± 0.05 V from that of the stack with no layer, for an unknown cause. So the zero of these shifts is unsure by about that much, and those from the blank were mostly more negative than the measured ones.", "threshold_shift_of_all_cells_V": {"mean": -0.966, "standard_error": 0.083, "cells": 127, "mean_from_the_stack_with_no_layer": -0.701}, "r2SCAN": {"vacuum_step_hafnia_less_silica_eV": 0.789, "slab_gap_eV": 3.481, "highest_filled_state_shares": {"Si": 0.0, "O": 0.95, "Hf": 0.04, "Zr": 0.0, "Na": 0.0}, "lowest_empty_state_shares": {"Si": 0.24, "O": 0.7, "Hf": 0.0, "Zr": 0.01, "Na": 0.05}, "threshold_shift_V": -2.39, "largest_force_left_eV_per_angstrom": 0.099, "dopants": {"Na": {"effective_coordination_number": 3.94, "oxygen_bond_angstrom": 2.393, "share_of_its_oxygens_on_Si": 0.56, "share_of_its_oxygens_on_Hf": 0.38}, "Zr": {"effective_coordination_number": 4.63, "oxygen_bond_angstrom": 2.027, "share_of_its_oxygens_on_Si": 0.32, "share_of_its_oxygens_on_Hf": 0.68}}, "Si_O_Si_bridges": 43, "oxygens_on_one_Si": 9, "O_O_bonds": 0}, "structure_from_the_learned_potentials": {"cell_angstrom": [10.5, 10.5, 29.0], "elements": "Si Si Si Si O Si O O O O O O O O Si O Si O O O O Si Si O Si O Si Si O Si O Si O O Si O O Si Si O Si O O O Si O Si O O O O O O O O Si O O O Si O O O O O O Si O O O Si O O O O Hf Hf Hf O O Hf O Hf O Hf O O Hf O O Hf Hf O O Hf Hf O O Hf Hf O O O O Hf O O Hf O Hf O O Hf O O O O O O O Hf O O O O Hf Hf O O O O O Hf Hf O O O O O O O O Hf Hf O O O Zr Na Zr Zr Zr O Na O O O O O Na O Na", "tags": "101101010100101010011001100100000010100100011100110111110010110101011110122222222111122111122121111111221112212121212212111211212211122212122222111111111111111111", "positions_angstrom": [[4.814, 10.324, 12.164], [0.029, 0.477, 6.443], [5.416, 2.779, 12.268], [1.515, 1.005, 10.171], [0.359, 4.674, 5.804], [10.109, 3.423, 10.901], [9.82, 3.483, 7.826], [6.438, 9.959, 12.368], [0.684, 6.24, 8.014], [8.602, 9.344, 13.812], [0.181, 1.954, 5.792], [3.672, 9.9, 8.095], [0.089, 7.384, 10.144], [10.15, 7.222, 5.815], [4.675, 3.91, 9.723], [7.643, 7.976, 5.893], [10.368, 5.992, 9.362], [6.54, 6.491, 7.691], [8.519, 3.264, 5.523], [4.698, 10.113, 10.54], [1.184, 8.198, 12.194], [5.299, 6.483, 8.703], [2.772, 0.63, 7.494], [3.28, 4.225, 10.505], [7.004, 9.622, 13.929], [7.267, 3.893, 7.745], [9.726, 9.904, 8.964], [3.139, 4.557, 12.105], [4.418, 3.445, 8.194], [9.18, 8.419, 6.319], [9.658, 9.838, 5.644], [4.358, 3.107, 6.624], [4.987, 6.878, 5.612], [2.139, 1.494, 8.722], [0.57, 4.067, 13.547], [1.559, 10.446, 6.652], [1.982, 7.673, 14.518], [0.732, 6.16, 6.384], [6.57, 6.749, 6.102], [5.216, 7.973, 9.345], [3.713, 6.039, 6.275], [9.44, 8.628, 7.938], [3.912, 6.239, 7.879], [5.552, 2.874, 10.618], [4.035, 9.109, 9.482], [0.498, 5.729, 13.48], [8.556, 4.02, 8.7], [9.779, 0.637, 7.888], [4.642, 1.39, 12.558], [6.883, 3.361, 16.522], [2.232, 6.563, 5.882], [0.326, 2.037, 10.497], [5.515, 5.32, 9.778], [6.472, 0.431, 14.727], [8.63, 3.284, 10.153], [1.245, 8.428, 10.594], [7.074, 5.351, 5.452], [8.817, 5.601, 9.023], [9.894, 3.542, 12.494], [9.993, 3.36, 6.215], [0.364, 4.748, 10.304], [2.292, 0.471, 11.393], [3.708, 4.437, 5.927], [0.733, 9.867, 9.764], [3.584, 1.677, 6.535], [1.934, 3.69, 12.714], [7.146, 3.866, 6.121], [2.865, 6.136, 12.436], [2.724, 8.276, 9.991], [8.662, 10.049, 10.09], [1.598, 6.899, 13.179], [5.812, 2.971, 5.89], [7.883, 0.382, 19.914], [0.791, 6.712, 23.495], [7.794, 6.712, 23.488], [4.294, 0.093, 22.017], [6.043, 2.758, 23.118], [7.794, 0.095, 22.019], [6.043, 4.228, 21.725], [9.546, 6.757, 21.532], [9.543, 2.758, 23.124], [7.76, 9.209, 16.241], [4.244, 9.547, 18.131], [9.538, 0.489, 17.873], [0.103, 1.728, 16.287], [6.045, 6.756, 21.532], [9.544, 4.229, 21.734], [2.609, 6.855, 19.36], [6.486, 5.807, 17.668], [6.066, 8.301, 17.828], [7.777, 9.64, 18.25], [7.794, 5.343, 22.015], [7.79, 3.906, 23.545], [0.776, 5.598, 19.926], [0.794, 5.345, 22.02], [9.597, 6.983, 19.416], [4.273, 0.368, 19.91], [4.32, 8.114, 19.586], [0.798, 4.332, 18.262], [2.522, 1.781, 19.309], [4.849, 6.568, 15.62], [7.796, 5.558, 19.87], [2.54, 1.509, 21.535], [2.542, 9.481, 21.734], [9.522, 1.761, 19.455], [0.733, 0.359, 19.831], [4.282, 2.776, 18.969], [0.792, 0.096, 22.021], [6.045, 1.506, 21.535], [6.011, 6.875, 19.435], [2.54, 6.76, 21.537], [9.625, 5.549, 17.937], [4.294, 5.344, 22.016], [2.575, 0.28, 18.004], [4.295, 6.71, 23.49], [3.923, 9.351, 13.053], [9.542, 9.48, 21.729], [4.294, 3.903, 23.543], [9.618, 3.029, 17.657], [6.044, 9.478, 21.728], [5.877, 1.71, 19.45], [6.166, 8.281, 14.334], [7.861, 8.114, 19.566], [0.793, 1.463, 23.495], [0.773, 2.937, 19.767], [6.666, 7.26, 16.142], [2.543, 2.757, 23.121], [4.376, 5.645, 19.861], [7.792, 9.154, 23.545], [0.79, 9.155, 23.546], [1.664, 2.595, 17.439], [0.578, 3.332, 14.95], [0.912, 9.526, 18.204], [2.542, 8.008, 23.122], [4.294, 9.152, 23.544], [0.794, 3.906, 23.548], [9.038, 1.682, 15.065], [7.794, 1.463, 23.494], [0.798, 8.101, 19.671], [4.293, 1.461, 23.49], [2.544, 4.23, 21.732], [9.543, 1.509, 21.538], [6.044, 8.006, 23.118], [9.542, 8.007, 23.118], [8.524, 6.835, 15.504], [6.068, 0.352, 18.006], [0.511, 10.193, 15.943], [7.234, 2.212, 14.959], [1.795, 10.236, 13.49], [7.911, 4.359, 18.018], [4.01, 8.159, 14.792], [9.479, 8.58, 15.54], [2.507, 8.285, 17.849], [4.38, 4.589, 17.346], [6.832, 2.789, 13.011], [2.37, 5.468, 17.903], [4.535, 4.056, 12.764], [9.713, 8.366, 17.69], [7.636, 2.859, 19.353], [7.947, 1.196, 11.366], [4.18, 9.484, 16.104], [7.168, 8.596, 10.658]]}, "structure_after_r2SCAN": {"cell_angstrom": [10.5, 10.5, 29.0], "elements": "Si Si Si Si O Si O O O O O O O O Si O Si O O O O Si Si O Si O Si Si O Si O Si O O Si O O Si Si O Si O O O Si O Si O O O O O O O O Si O O O Si O O O O O O Si O O O Si O O O O Hf Hf Hf O O Hf O Hf O Hf O O Hf O O Hf Hf O O Hf Hf O O Hf Hf O O O O Hf O O Hf O Hf O O Hf O O O O O O O Hf O O O O Hf Hf O O O O O Hf Hf O O O O O O O O Hf Hf O O O Zr Na Zr Zr Zr O Na O O O O O Na O Na", "tags": "101101010100101010011001100100000010100100011100110111110010110101011110122222222111122111122121111111221112212121212212111211212211122212122222111111111111111111", "positions_angstrom": [[4.896, 10.391, 12.129], [0.029, 0.477, 6.443], [5.49, 2.818, 12.232], [1.519, 1.016, 10.175], [0.359, 4.674, 5.804], [10.128, 3.452, 10.897], [9.82, 3.483, 7.826], [6.522, 10.09, 12.314], [0.684, 6.24, 8.014], [8.733, 9.562, 13.684], [0.181, 1.954, 5.792], [3.672, 9.9, 8.095], [0.117, 7.409, 10.139], [10.15, 7.222, 5.815], [4.698, 3.91, 9.714], [7.643, 7.976, 5.893], [10.369, 6.013, 9.368], [6.54, 6.491, 7.691], [8.519, 3.264, 5.523], [4.744, 10.152, 10.505], [1.226, 8.253, 12.192], [5.299, 6.483, 8.703], [2.772, 0.63, 7.494], [3.295, 4.225, 10.469], [7.135, 9.786, 13.877], [7.267, 3.893, 7.745], [9.726, 9.904, 8.964], [3.191, 4.592, 12.064], [4.418, 3.445, 8.194], [9.18, 8.419, 6.319], [9.658, 9.838, 5.644], [4.358, 3.107, 6.624], [4.987, 6.878, 5.612], [2.139, 1.494, 8.722], [0.628, 4.173, 13.503], [1.559, 10.446, 6.652], [2.146, 7.701, 14.477], [0.732, 6.16, 6.384], [6.57, 6.749, 6.102], [5.22, 7.977, 9.337], [3.713, 6.039, 6.275], [9.44, 8.628, 7.938], [3.912, 6.239, 7.879], [5.595, 2.882, 10.576], [4.056, 9.128, 9.49], [0.57, 5.822, 13.401], [8.556, 4.02, 8.7], [9.779, 0.637, 7.888], [4.671, 1.452, 12.518], [7.059, 3.524, 16.472], [2.232, 6.563, 5.882], [0.341, 2.054, 10.518], [5.529, 5.325, 9.771], [6.583, 0.587, 14.663], [8.651, 3.287, 10.15], [1.267, 8.467, 10.598], [7.074, 5.351, 5.452], [8.817, 5.601, 9.023], [9.936, 3.613, 12.484], [9.993, 3.36, 6.215], [0.382, 4.761, 10.278], [2.312, 0.456, 11.37], [3.708, 4.437, 5.927], [0.736, 9.887, 9.746], [3.584, 1.677, 6.535], [1.979, 3.742, 12.674], [7.146, 3.866, 6.121], [2.928, 6.179, 12.346], [2.741, 8.3, 9.985], [8.663, 10.045, 10.083], [1.703, 6.96, 13.143], [5.812, 2.971, 5.89], [8.138, 0.533, 19.801], [1.046, 6.865, 23.387], [8.049, 6.864, 23.38], [4.549, 0.246, 21.909], [6.298, 2.91, 23.01], [8.048, 0.248, 21.911], [6.298, 4.381, 21.617], [9.8, 6.909, 21.424], [9.797, 2.91, 23.016], [7.947, 9.404, 16.126], [4.494, 9.699, 18.046], [9.787, 0.657, 17.762], [0.281, 1.87, 16.221], [6.299, 6.908, 21.424], [9.799, 4.381, 21.626], [2.855, 6.988, 19.247], [6.764, 5.991, 17.566], [6.312, 8.466, 17.745], [8.018, 9.798, 18.167], [8.049, 5.495, 21.906], [8.044, 4.058, 23.437], [1.027, 5.757, 19.804], [1.049, 5.497, 21.912], [9.838, 7.141, 19.314], [4.525, 0.519, 19.796], [4.558, 8.273, 19.489], [1.033, 4.493, 18.147], [2.755, 1.923, 19.202], [5.084, 6.663, 15.545], [8.051, 5.707, 19.763], [2.795, 1.661, 21.427], [2.797, 9.634, 21.626], [9.77, 1.924, 19.369], [0.978, 0.514, 19.711], [4.511, 2.92, 18.857], [1.046, 0.248, 21.912], [6.3, 1.658, 21.426], [6.25, 7.033, 19.34], [2.794, 6.912, 21.428], [9.863, 5.72, 17.826], [4.548, 5.496, 21.908], [2.822, 0.414, 17.894], [4.55, 6.862, 23.382], [4.026, 9.381, 12.994], [9.797, 9.632, 21.62], [4.549, 4.055, 23.435], [9.83, 3.197, 17.577], [6.299, 9.63, 21.62], [6.112, 1.869, 19.348], [6.336, 8.417, 14.253], [8.108, 8.272, 19.475], [1.048, 1.615, 23.387], [1.023, 3.102, 19.662], [6.89, 7.424, 16.056], [2.798, 2.91, 23.012], [4.629, 5.798, 19.732], [8.047, 9.306, 23.437], [1.045, 9.308, 23.438], [1.854, 2.704, 17.33], [0.665, 3.516, 14.931], [1.163, 9.665, 18.102], [2.797, 8.16, 23.014], [4.549, 9.305, 23.436], [1.048, 4.058, 23.44], [9.176, 1.823, 15.007], [8.048, 1.615, 23.386], [1.035, 8.259, 19.55], [4.547, 1.613, 23.381], [2.798, 4.382, 21.623], [9.798, 1.661, 21.43], [6.298, 8.158, 23.01], [9.797, 8.159, 23.01], [8.737, 7.046, 15.365], [6.316, 0.52, 17.896], [0.727, 10.352, 15.781], [7.375, 2.358, 14.926], [1.972, 10.342, 13.567], [8.154, 4.521, 17.952], [4.177, 8.226, 14.762], [9.661, 8.802, 15.428], [2.755, 8.416, 17.737], [4.648, 4.738, 17.242], [6.917, 2.854, 12.94], [2.613, 5.602, 17.78], [4.598, 4.104, 12.704], [9.923, 8.554, 17.573], [7.871, 3.007, 19.264], [8.138, 1.157, 11.526], [4.414, 9.599, 16.002], [7.201, 8.589, 10.747]]}, "run_times": ["melt and quench of 2 cells with the learned potential PET-MAD, 64 runs (162 atoms): 2,088 to 6,656 s each on 4 vCPUs (AMD EPYC, Intel Xeon).", "r²SCAN relaxation, 127 runs (162 atoms): 109 to 982 s each on 16 vCPUs (AMD EPYC, Intel Xeon).", "HSE06 single point, 4 runs (162 atoms): 477 to 1,001 s each on 16 vCPUs (AMD EPYC, Intel Xeon)."]}